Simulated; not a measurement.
{"formula": "TiTc4Al", "space_group": "Cmmm", "property": "relaxed structure and formation energy", "method": {"name": "r²SCAN", "program": "dft", "known_error": "On alloys and other crystals with few anions or none in our tests, it missed measured formation enthalpies by 0.05 eV per atom and volumes by 1.5% on average. Its competing phases and elements may have used any of our builds. Put on one zero, their energies agreed within 0.13 meV per atom in nine of ten, but about one magnetic run in fifty ended in another state."}, "notes": ["A learned potential took the relaxation's first steps, and DFT finished it. No distortion of lower symmetry was looked for, except any that an order of spins or orbitals brings, so the crystal may be unstable against one.", "The hull is built from a list of measured and predicted phases of these elements, in the same method. Most of those were relaxed by a learned potential and then loosely by DFT, which in a few left the potential's cell as it was.", "In our tests the cohesive energies of 22 transition metals missed by 0.4 eV per atom on average, and a compound carries its elements' errors in proportion.", "The density takes Tc's mass number as 98.", "The states at the Fermi level are averaged over about 0.1 eV.", "A label such as Tc1 counts that element's sites, in the structure's order.", "The formation energy is relative to ω-Ti (lower in r²SCAN than its usual form), hcp Tc and fcc Al.", "Our list of phases has no other structure of this formula, so none was compared.", "Technetium has no stable isotope, so this crystal is radioactive."], "structure": {"cell": {"a": 4.245, "b": 9.496, "c": 4.246}, "sites": [["Ti", "2a", 0, 0, 0], ["Tc", "4i", 0, 0.33, 0], ["Tc", "4j", 0, 0.1702, 0.5], ["Al", "2c", 0.5, 0, 0.5]], "relaxed_in": "r²SCAN", "before_relaxation": {"source": "a calculated one from the Alexandria database", "space_group": "Cmmm", "cell": {"a": 4.269, "b": 9.567, "c": 4.27}, "sites": [["Ti", "2a", 0, 0, 0], ["Tc", "4i", 0, 0.3305, 0], ["Tc", "4j", 0, 0.1695, 0.5], ["Al", "2c", 0.5, 0, 0.5]]}}, "values": {"formation_energy_eV_per_atom": -0.488, "energy_above_hull_meV_per_atom": 0, "cohesive_energy_eV_per_atom": 6.04, "band_gap_eV": 0.0, "states_at_fermi_level_per_eV_per_atom": 0.38, "unenhanced_sommerfeld_coefficient_mJ_per_K2_per_mol_of_atoms": 0.9, "density_g_per_cm3": 9.05, "volume_Å3_per_atom": 14.26, "magnetic_order": "none", "dimensions_of_bonding": 3, "is_polar": false, "nearest_neighbours_Å": {"Tc–Tc": 2.61, "Tc–Al": 2.67, "Ti–Tc": 2.67}, "neighbours": {"Ti": "10 Tc (8 at 2.67 and 2 at 3.13 Å) and 4 Al at 3.00 Å", "Tc1": "9 Tc (4 at 2.61, 4 at 3.00 and 1 at 3.23 Å), 3 Ti (2 at 2.67 and 1 at 3.13 Å) and 2 Al at 2.67 Å", "Tc2": "9 Tc (4 at 2.61, 4 at 3.00 and 1 at 3.23 Å), 2 Al at 2.67 Å and 2 Ti at 2.67 Å [1 more Al at 3.13 Å]", "Al": "8 Tc at 2.67 Å and 4 Ti at 3.00 Å"}, "lowest_mixture_of_other_formulas": [{"formula": "Tc2Al", "space_group": "I4/mmm", "share_of_atoms": 0.5, "formation_energy_eV_per_atom": -0.46, "structure_is_from": "the Materials Project"}, {"formula": "Ti2Tc3", "space_group": "I4/mmm", "share_of_atoms": 0.353, "formation_energy_eV_per_atom": -0.505, "structure_is_by_analogy": true}, {"formula": "Ti5Tc24", "space_group": "I-43m", "share_of_atoms": 0.146, "formation_energy_eV_per_atom": -0.219, "structure_is_by_analogy": true}], "energy_above_that_mixture_meV_per_atom": -47}, "notes_on_the_results": {"notes": ["The relaxed crystal is itself among the listed phases, one from Alexandria.", "No lower state came from starting with parallel spins."]}, "run_times": {"relaxation_and_ground_state": ["The learned potential PET-MAD, first guess at the structure, which DFT may not use (6 atoms): 13 s on 4 vCPUs (AMD EPYC).", "r²SCAN single point, 5 runs (6 atoms): from 3 s (420 k-points, light settings) to 6 s (1,120 k-points) on 4 vCPUs (AMD EPYC), summing to 23 s.", "r²SCAN relaxation (6 atoms, 480 k-points, 6 steps): 7 s on 4 vCPUs (AMD EPYC).", "r²SCAN relaxation (6 atoms, 1,120 k-points, 5 steps): 6 s on 16 vCPUs (AMD EPYC).", "r²SCAN single point with band energies (6 atoms, 640 k-points, bands at 418 k-points): 4 s on 16 vCPUs (AMD EPYC).", "Together these used 5.5 vCPU-minutes."]}}